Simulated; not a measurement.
{"formula": "Pd5Au2Bi", "space_group": "I4/mmm", "property": "plasma frequency and Fermi velocity", "method": {"name": "r²SCAN", "program": "The DFT code and BoltzTraP2 26.3.1", "known_error": "In our tests on 28 metals, its plasma frequencies missed the measured ones by 13% in the median and were mostly too high, most of all in the magnets Fe and FeSn, at 1.7 and 2.6 times the measured."}, "notes": ["BoltzTraP2 interpolated the bands from 351 irreducible k-points. The sums over the Fermi surface are at 300 K, without spin–orbit coupling. The plasma frequency is Drude's, unscreened. All electrons are taken to have one mean free path λ, which isn't calculated. Correlations that make electrons heavier are left out."], "values": {"plasma_frequency_eV": 4.18, "rms_fermi_velocity_1e5_m_per_s": 4.66, "resistivity_times_mean_free_path_1e-16_ohm_m2": 14.4, "lowest_plasma_frequency_eV": 3.99, "highest_plasma_frequency_eV": 4.53, "resistivity_times_mean_free_path_along_best_axis_1e-16_ohm_m2": 13.0, "resistivity_times_mean_free_path_along_worst_axis_1e-16_ohm_m2": 15.2}, "structure": {"cell": {"a": 4.146, "c": 15.495}, "sites": [["Pd", "2a", 0, 0, 0], ["Pd", "8g", 0, 0.5, 0.1262], ["Au", "4e", 0, 0, 0.2488], ["Bi", "2b", 0, 0, 0.5]], "relaxed_in": "r²SCAN", "starting_structure": "a calculated one from the Alexandria database"}, "ground_state": {"method": "r²SCAN", "program": "dft", "energy_above_hull_meV_per_atom": 0, "magnetic_order": "none"}, "notes_on_the_results": {"notes": ["The plasma frequency is 3.99 eV in the ab plane and 4.53 along c, with a root mean square of 4.18. On their own k-mesh, these sums have 0.51 states per eV and atom at the Fermi level.", "The resistivity times λ is 15.2 × 10⁻¹⁶ Ω m² in the ab plane and 13.0 along c, with a harmonic mean of 14.4."]}, "run_times": {"this_property": ["r²SCAN single point with band energies, 2 runs (8 atoms, 400 k-points): 15 s (bands at 60 k-points) and 23 s (bands at 161 k-points) on 4 vCPUs (AMD EPYC).", "r²SCAN single point with band energies, 3 runs (8 atoms, 400 k-points): from 15 s to 18 s (both of those: bands at 320 k-points) on 16 vCPUs (AMD EPYC), summing to 48 s.", "BoltzTraP2, band interpolation and Boltzmann transport, 3 runs (8 atoms, 6 bands): from 8 s (60 irreducible k-points) to 11 s (351 irreducible k-points) on 4 vCPUs (AMD EPYC), summing to 27 s.", "Together these used 17 vCPU-minutes."]}}